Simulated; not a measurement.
{"subject": "A step of wet etching: the Si–Si bond of Si(OSiH₃)₂(SiH₃)–SiH₃, attacked in water by H₂O₂, as an oxidant, with 3 further water molecules", "context": "The cluster is a free molecule that stands for one site of silicon under its native oxide, with no lattice to hold it. The etchant is met in peroxide baths. Clusters and etchants are crossed systematically, so this needn't be a workable etch, and one step's rate isn't a film's etch rate.", "cluster_smiles": "[SiH3]O[Si:1]([SiH3])(O[SiH3])[SiH3:2]", "etchant_smiles": "[OH:3][OH:4]", "numbered_atoms": "1 is the centre, 2 leaves it, and 3 or an atom like it attacks, and parts from 4. Protons on N, O, S and halogens are free to move, so the names are of the starting forms.", "total_charge": 0, "method": {"search": "A learned potential (OrbMol-v2), with a correction for the solvent that we fitted to DFT, searched at random for the complexes, intermediates and saddles, with protons passing directly or by way of the other molecules. It kept only paths on which the named etchant breaks the named bond, though a water may bind the centre too, and which leave the cluster's other bonds whole. So an attack by another of the molecules, on another bond or on a capping group may be faster. Most of that search ran on a quicker network that we taught to copy the potential, which then refined the lowest. All structures are closed shells, so no path by way of radicals, or of the solid's own electrons and holes, was searched.", "structures_and_vibrations": "B3LYP-D4 in PySCF, in a C-PCM continuum of water with SMD's radii (but at least 2 Å for metals), then converged the lowest candidates, followed each saddle downhill to both its ends by relaxations in short steps, and gave the vibrations, by differences of its forces. Its basis is def2-SVP on H to F, and def2-TZVP on heavier atoms without the main groups' f functions, with diffuse functions on N, chalcogens and halogens. Every structure, vibration and energy here is from DFT or beyond. ", "energies": "Final energies are single points by PySCF, in the def2-TZVPD basis with density fitting, in SMD's continuum of water at 25 °C, with SMD18's radii for Br and I and at least 2 Å for each metal. Elements past Kr have def2's scalar-relativistic core potentials, and there is no other relativity, no spin–orbit coupling and no counterpoise correction. The second continuum is C-PCM, with 1.2 times the van der Waals radii (1.32 Å for H, and at least 2.4 Å for metals) and no surface tensions. The values in a vacuum are on the same structures. There most ions with two or more negative charges don't bind their last electrons, which only the basis holds in. CCSD(T) is a composite estimate of its basis limit in a vacuum, with ωB97M-V's solvation energy added: Hartree–Fock in quadruple zeta, MP2's correlation extrapolated from triple and quadruple zeta (both by PySCF), and Psi4's DLPNO-CCSD(T) less its local MP2 in triple zeta, with its normal cut-offs, but for a tight one on pairs and looser ones on triples. The bases are jun-cc-pV(n+d)Z for H, B to F and Al to Cl, cc-pwCVnZ for the d block, and aug-cc-pwCVnZ less its highest diffuse shell for the heavier p block, with core potentials from Cu on. The d block's outer cores and the heavier p block's d shells are correlated, and other cores are frozen. On 14 small reactions of ours, the local approximation was 0.014 eV (0.6% of their mean size) from canonical CCSD(T) on average, and at most 0.04 eV (3%), and bound every complex a little too weakly.", "charges_and_bond_orders": "Charges, Wiberg's bond orders (both in intrinsic atomic orbitals) and frontier levels are ωB97M-V's in SMD. Atoms are numbered by their lines in that point's own structure, and angles are in degrees.", "free_energies": "A free energy adds to each method's energy the zero-point and thermal terms of a rigid rotor and harmonic oscillator, with Grimme's free-rotor entropy for soft modes, at 1 mol/L. Each state is the lowest arrangement that was found for it, with no symmetry number or entropy of conformers, so values are for one bond. Changes of conformer and of hydrogen bonds, the moves of protons away from an intermediate's centre or within the reactants' and products' complexes, and a metal's uptake of water are all taken to be fast.", "barriers_and_rates": "The barrier is the largest rise in free energy along the path, from the separate reactants, their complex, or any intermediate that is reached before that rise's top. B3LYP-D4, with estimated thermal terms, judges which minima off the path are so reached. But where such a minimum seemed deep enough to raise the barrier, and its way in lay within about 30 kJ/mol of that top, ωB97M-V at 25 °C settles it for all methods. Every method's barrier is along the path that is lowest by ωB97M-V, which needn't be its own lowest. Rates are Eyring's, with no tunnelling or recrossing. The continuum is that of pure water at 25 °C at every temperature, which is a rough stand-in for a hot or concentrated bath, and its own entropy is counted in the energy. Bringing molecules together costs a gas's entropy here, so a barrier from the separate reactants probably grows too fast with temperature, by roughly 15 kJ/mol in 100 K, and these rates give no reliable activation energy."}, "known_errors": "These calculations missed their check against measurements, in every method. On 31 measured rates of molecules in water, ωB97M-V's barriers are 13 kJ/mol (17%) off on average, which is over a hundredfold in rate. It orders 49 of 53 clearly different pairs of molecules' rates rightly, but its differences are about as far off as the measured ones are large. Against 19 etch rates of Si, Ge and their compounds, each taken as one site's barrier, it's 27 kJ/mol (30%) off, and orders only 16 of 21 clear pairs rightly, so it doesn't predict selectivities. Its 22 activation energies are 30 kJ/mol (51%) too low on average. No molecule tested an oxidation, fluoride's attack on Si, or any bond of Si or Ge but Si–O, and nothing tested HfO₂, ZrO₂, a low-k film or any III–V compound but AlN. For Si–Si and Si–H bonds, ωB97M-V's barriers are 4 kJ/mol (5%) off on average against five etch rates of silicon, in baths with no oxidant. In our oxidations by peroxides, ωB97M-V is on average 14 kJ/mol (about 12% of the barrier) above CCSD(T) at 100 highest saddles whose O–O is over 1.7 Å, by up to 49, but on average level with it at 292 shorter ones. So a barrier with a long O–O is probably too high, and its choice between two mechanisms with unlike O–O lengths is unreliable. The products' complex is the lowest oxidised form that was found, which may lie further steps beyond the last saddle. In our own tests, three new searches in place of the one, with an earlier and less thorough way of following them up, moved 102 barriers by 4 kJ/mol (6%) on average, 13 of them by over 10, and by at most 26. Converging and vibrating the structures again in a triple-zeta basis on every atom moved 21 smaller cases' barriers by 1.2 kJ/mol (1.4%) on average, and by at most 4. The forces leave out the grid's response. Adding it, on a finer grid, moved 34 structures' free energies by 0.3 kJ/mol on average (0.4% of a typical barrier), and by at most 3.", "separate_reactants": {"about": "The zero of every level is the cluster alone at 1 mol/L, and the etchant together with its waters at 1 mol/L, each in the continuum.", "cluster": {"centre": "Si3", "centre's_charge": 1.06, "centre's_neighbours": [{"atoms": "Si3–Si5", "group": "SiH₃, which leaves", "length_ang": 2.352, "bond_order": 0.93, "charge": 0.34}, {"atoms": "Si3–O2", "group": "O(Si)", "length_ang": 1.648, "bond_order": 0.73, "charge": -1.01, "hydrogen_bonds_accepted": 0, "angle_from_the_leaving_atom": 110}, {"atoms": "Si3–Si4", "group": "SiH₃", "length_ang": 2.352, "bond_order": 0.93, "charge": 0.34, "angle_from_the_leaving_atom": 115}, {"atoms": "Si3–O6", "group": "O(Si)", "length_ang": 1.649, "bond_order": 0.73, "charge": -1.01, "hydrogen_bonds_accepted": 0, "angle_from_the_leaving_atom": 107}], "highest_filled_eV": -9.104, "lowest_empty_eV": 0.824}, "etchant_with_its_waters": {"molecules": "H₂O₂ + 3 H₂O", "highest_filled_eV": -10.452}}, "mechanism": "oxidation in several steps", "lowest_path_found": [{"point": "the reactants' complex", "molecules": "Si₅H₁₂O₂ + H₂O₂ + 3 H₂O", "free_energy_at_25_C_kJ_per_mol": {"ωB97M-V": 31.4, "PBE0-D3(BJ)": 33.3, "r²SCAN-D4": 29.3, "LC-ωPBE-D3(BJ)": 33.7, "ωB97M-V in C-PCM": 33.0}, "energy_without_thermal_terms_by_ωB97M-V_kJ_per_mol": -28.8, "centre": "Si3", "centre's_charge": 1.07, "centre's_neighbours": [{"atoms": "Si3–Si7", "group": "SiH₃, which leaves", "length_ang": 2.354, "bond_order": 0.92, "charge": 0.33}, {"atoms": "Si3–O2", "group": "O(Si)", "length_ang": 1.636, "bond_order": 0.75, "charge": -1.0, "hydrogen_bonds_accepted": 0, "angle_from_the_leaving_atom": 108}, {"atoms": "Si3–Si4", "group": "SiH₃", "length_ang": 2.36, "bond_order": 0.92, "charge": 0.33, "angle_from_the_leaving_atom": 113}, {"atoms": "Si3–O5", "group": "O(Si)", "length_ang": 1.665, "bond_order": 0.69, "charge": -0.99, "hydrogen_bonds_accepted": 1, "angle_from_the_leaving_atom": 108}], "imaginary_modes_counted_as_real_per_cm": ["6i"]}, {"point": "saddle 1", "what": "Between the two ends of its descents, Si3–O8 forms and H25 moves from O8 to O12.", "unstable_mode_per_cm": "376i", "that_mode_mostly_changes": ["O8–H25", "O12–H25"], "free_energy_at_25_C_kJ_per_mol": {"ωB97M-V": 66.7, "PBE0-D3(BJ)": 65.8, "r²SCAN-D4": 55.5, "LC-ωPBE-D3(BJ)": 66.9, "ωB97M-V in C-PCM": 72.6}, "energy_without_thermal_terms_by_ωB97M-V_kJ_per_mol": 6.1, "note": "By ωB97M-V, with the thermal terms, it lies under a neighbouring minimum, and so is no barrier from that side.", "centre": "Si3", "centre's_charge": 1.04, "centre's_neighbours": [{"atoms": "Si3–Si7", "group": "SiH₃, which leaves", "length_ang": 2.355, "bond_order": 0.91, "charge": 0.33}, {"atoms": "Si3–O2", "group": "O(Si)", "length_ang": 1.743, "bond_order": 0.55, "charge": -1.03, "hydrogen_bonds_accepted": 0, "angle_from_the_leaving_atom": 92}, {"atoms": "Si3–Si4", "group": "SiH₃", "length_ang": 2.356, "bond_order": 0.91, "charge": 0.33, "angle_from_the_leaving_atom": 124}, {"atoms": "Si3–O5", "group": "O(Si)", "length_ang": 1.707, "bond_order": 0.65, "charge": -0.98, "hydrogen_bonds_accepted": 1, "angle_from_the_leaving_atom": 120}, {"atoms": "Si3–O8", "group": "O(O)", "length_ang": 1.999, "bond_order": 0.36, "charge": -0.46, "hydrogen_bonds_accepted": 1, "angle_from_the_leaving_atom": 86}], "other_changing_bonds": [{"atoms": "O8–H25", "length_ang": 1.273, "bond_order": 0.36}, {"atoms": "O12–H25", "length_ang": 1.152, "bond_order": 0.48}]}, {"point": "intermediate 1", "what": "an adduct", "molecules": "Si₅H₁₃O₄⁻ + H₃O⁺ + 2 H₂O", "free_energy_at_25_C_kJ_per_mol": {"ωB97M-V": 70.8, "PBE0-D3(BJ)": 70.2, "r²SCAN-D4": 59.3, "LC-ωPBE-D3(BJ)": 72.6, "ωB97M-V in C-PCM": 79.5}, "energy_without_thermal_terms_by_ωB97M-V_kJ_per_mol": 4.3, "centre": "Si3", "centre's_charge": 1.06, "centre's_neighbours": [{"atoms": "Si3–Si7", "group": "SiH₃, which leaves", "length_ang": 2.361, "bond_order": 0.9, "charge": 0.32}, {"atoms": "Si3–O2", "group": "O(Si)", "length_ang": 1.761, "bond_order": 0.52, "charge": -1.03, "hydrogen_bonds_accepted": 0, "angle_from_the_leaving_atom": 90}, {"atoms": "Si3–Si4", "group": "SiH₃", "length_ang": 2.359, "bond_order": 0.91, "charge": 0.31, "angle_from_the_leaving_atom": 125}, {"atoms": "Si3–O5", "group": "O(Si)", "length_ang": 1.715, "bond_order": 0.64, "charge": -0.98, "hydrogen_bonds_accepted": 1, "angle_from_the_leaving_atom": 120}, {"atoms": "Si3–O9", "group": "O(O)", "length_ang": 1.905, "bond_order": 0.43, "charge": -0.5, "hydrogen_bonds_accepted": 1, "angle_from_the_leaving_atom": 86}]}, {"point": "saddle 2", "what": "Between the two ends of its descents, Si7–O8 forms, Si3–Si7 breaks, O8–O9 breaks and H28 moves from O10 to O9.", "unstable_mode_per_cm": "376i", "that_mode_mostly_changes": ["O8–O9", "Si7–O8"], "free_energy_at_25_C_kJ_per_mol": {"ωB97M-V": 102.3, "PBE0-D3(BJ)": 87.9, "r²SCAN-D4": 53.9, "LC-ωPBE-D3(BJ)": 118.7, "ωB97M-V in C-PCM": 113.1}, "energy_without_thermal_terms_by_ωB97M-V_kJ_per_mol": 38.4, "centre": "Si3", "centre's_charge": 1.22, "centre's_neighbours": [{"atoms": "Si3–Si7", "group": "SiH₃, which leaves", "length_ang": 2.501, "bond_order": 0.65, "charge": 0.23}, {"atoms": "Si3–O2", "group": "O(Si)", "length_ang": 1.671, "bond_order": 0.66, "charge": -1.0, "hydrogen_bonds_accepted": 0, "angle_from_the_leaving_atom": 95}, {"atoms": "Si3–Si4", "group": "SiH₃", "length_ang": 2.365, "bond_order": 0.86, "charge": 0.26, "angle_from_the_leaving_atom": 92}, {"atoms": "Si3–O5", "group": "O(Si)", "length_ang": 1.765, "bond_order": 0.51, "charge": -1.0, "hydrogen_bonds_accepted": 2, "angle_from_the_leaving_atom": 166}, {"atoms": "Si3–O8", "group": "O(O)", "length_ang": 1.719, "bond_order": 0.65, "charge": -0.56, "hydrogen_bonds_accepted": 1, "angle_from_the_leaving_atom": 73}], "other_changing_bonds": [{"atoms": "Si7–O8", "length_ang": 2.581, "bond_order": 0.13}, {"atoms": "O8–O9", "length_ang": 1.608, "bond_order": 0.82}]}, {"point": "the products' complex", "molecules": "Si₅H₁₂O₃ + 4 H₂O", "free_energy_at_25_C_kJ_per_mol": {"ωB97M-V": -519.9, "PBE0-D3(BJ)": -494.8, "r²SCAN-D4": -511.4, "LC-ωPBE-D3(BJ)": -509.0, "ωB97M-V in C-PCM": -515.7}, "energy_without_thermal_terms_by_ωB97M-V_kJ_per_mol": -585.4, "centre": "Si3", "centre's_charge": 1.52, "centre's_neighbours": [{"atoms": "Si3–Si7", "group": "SiH₃(O), which leaves", "length_ang": 3.131, "bond_order": 0, "charge": 1.02}, {"atoms": "Si3–O2", "group": "O(Si)", "length_ang": 1.62, "bond_order": 0.75, "charge": -1.0, "hydrogen_bonds_accepted": 0}, {"atoms": "Si3–Si4", "group": "SiH₃", "length_ang": 2.336, "bond_order": 0.9, "charge": 0.32}, {"atoms": "Si3–O5", "group": "O(Si)", "length_ang": 1.64, "bond_order": 0.72, "charge": -1.0, "hydrogen_bonds_accepted": 1}, {"atoms": "Si3–O9", "group": "O(Si)", "length_ang": 1.641, "bond_order": 0.71, "charge": -1.0, "hydrogen_bonds_accepted": 1}]}], "barrier": {"at_25_C_kJ_per_mol": {"ωB97M-V": 102.3, "PBE0-D3(BJ)": 87.9, "r²SCAN-D4": 59.3, "LC-ωPBE-D3(BJ)": 118.7, "ωB97M-V in C-PCM": 113.1}, "range_over_the_methods_kJ_per_mol": 59.4, "that_range_as_percent_of_ωB97M-V's_barrier": 58, "by_ωB97M-V_it_runs": "from the separate reactants to saddle 2", "its_parts_by_ωB97M-V_kJ_per_mol": {"energy_in_a_vacuum": 42.9, "the_continuum": -4.5, "zero_point_energy": 2.2, "thermal_enthalpy": -5.0, "minus_T_times_entropy": 66.7}, "the_same_rise_by_the_structures'_B3LYP-D4_kJ_per_mol": 96.5}, "rates": [{"celsius": 25, "barrier_by_ωB97M-V_kJ_per_mol": 102.3, "log10_of_the_rate_per_second_with_1_mol_per_L_of_etchant": {"ωB97M-V": -5.1, "PBE0-D3(BJ)": -2.6, "r²SCAN-D4": 2.4, "LC-ωPBE-D3(BJ)": -8.0, "ωB97M-V in C-PCM": -7.0}, "log10_of_the_dilute_rate_constant_from_the_separate_reactants_by_ωB97M-V_L_per_mol_s": -5.1}, {"celsius": 80, "barrier_by_ωB97M-V_kJ_per_mol": 114.4, "log10_of_the_rate_per_second_with_1_mol_per_L_of_etchant": {"ωB97M-V": -4.1, "PBE0-D3(BJ)": -1.9, "r²SCAN-D4": 2.4, "LC-ωPBE-D3(BJ)": -6.5, "ωB97M-V in C-PCM": -5.7}}], "net_reaction": {"about": "That bond's reaction with the neutral reagent, between separate molecules in the continuum with no explicit water, each at 1 mol/L but for water, which is pure. The path's own products may differ from these, as by taking up water. Against eight measured equilibria, ωB97M-V's net reactions are 28 kJ/mol (109%) too favourable for the four in which HF replaces a borate's OH, and 6 (47%) off on average for the rest.", "smiles": "OO + [SiH3]O[Si]([SiH3])([SiH3])O[SiH3] >> O + [SiH3]O[Si]([SiH3])(O[SiH3])O[SiH3]", "free_energy_at_25_C_kJ_per_mol": {"ωB97M-V": -549.4, "PBE0-D3(BJ)": -521.8, "r²SCAN-D4": -537.5, "LC-ωPBE-D3(BJ)": -537.9, "CCSD(T)": -558.3, "ωB97M-V in C-PCM": -550.9}, "energy_without_thermal_terms_by_ωB97M-V_kJ_per_mol": -566.6}, "other_saddles_or_held_points": {"about": "These are the structures' own B3LYP-D4 energies, with no thermal terms, above the reactants' complex. None is on the paths above.", "list": [{"between": ["the reactants' complex", "the products' complex"], "is_a_saddle": true, "energy_kJ_per_mol": 75.1, "changing_bonds_ang": ["Si–Si 2.46", "Si–O 2.52", "O–O 1.68", "O–H 1.54", "O–H 1.03", "O–H 1.10", "O–H 1.35", "O–H 1.65"]}]}, "starts_in_the_search": 8748, "series": ["Si–SiH₃, with SiH₃ or OSiH₃ on the centre, in which what changes is the number of OSiH₃ groups on the centre", "Si(OSiH₃)₂(SiH₃)–SiH₃ with each etchant"], "structures_ang": {"the separate cluster": ["Si -1.706 1.631 1.574", "O -1.235 0.445 0.529", "Si -0.069 -0.113 -0.492", "Si -0.745 -2.263 -1.166", "Si 0.263 1.429 -2.237", "O 1.358 -0.213 0.325", "Si 2.158 -0.848 1.620", "H -3.151 1.456 1.841", "H -0.941 1.516 2.838", "H -1.461 2.963 0.967", "H 0.276 -2.874 -2.057", "H -2.034 -2.189 -1.905", "H -0.927 -3.140 0.023", "H 0.695 2.743 -1.688", "H -0.995 1.623 -3.004", "H 1.313 0.931 -3.165", "H 1.735 -0.152 2.859", "H 1.857 -2.296 1.738", "H 3.609 -0.651 1.402"], "the reactants' complex": ["Si 1.242 0.309 -3.125", "O 1.502 0.325 -1.501", "Si 1.612 -0.386 -0.032", "Si 0.997 -2.664 -0.104", "O 0.574 0.457 0.959", "Si 0.186 0.570 2.571", "Si 3.809 -0.069 0.752", "O -2.150 -0.107 -2.001", "O -1.520 -1.132 -1.204", "O -1.202 2.018 -0.590", "O -2.994 -0.969 1.034", "O -3.378 1.741 1.081", "H 0.342 1.430 -3.475", "H 2.544 0.491 -3.811", "H 0.644 -0.980 -3.542", "H 2.055 -3.463 0.576", "H 0.896 -3.146 -1.505", "H -0.284 -2.912 0.603", "H -0.844 1.620 2.705", "H -0.329 -0.732 3.052", "H 1.401 0.937 3.337", "H 4.164 1.376 0.783", "H 3.959 -0.622 2.125", "H 4.765 -0.775 -0.143", "H -1.795 0.727 -1.598", "H -3.858 -1.402 0.957", "H -0.467 1.597 -0.099", "H -0.831 2.816 -0.998", "H -2.077 -1.134 -0.375", "H -3.195 -0.001 1.105", "H -2.611 1.977 0.509", "H -3.159 2.107 1.952"], "saddle 1": ["Si 0.061 3.050 2.330", "O 0.118 1.596 1.601", "Si 0.469 0.670 0.167", "Si 2.355 1.911 -0.505", "O 0.817 -0.737 1.070", "Si 1.295 -0.805 2.661", "Si -1.702 0.997 -0.685", "O 0.771 -0.493 -1.431", "O 2.064 -1.143 -1.359", "O -2.788 -1.905 -3.385", "O -0.964 -2.870 0.583", "O -0.607 -2.409 -1.974", "H -0.419 4.109 1.403", "H 1.403 3.447 2.832", "H -0.869 2.977 3.486", "H 3.577 1.467 0.224", "H 2.157 3.346 -0.145", "H 2.651 1.859 -1.961", "H 1.820 -2.178 2.859", "H 0.161 -0.592 3.588", "H 2.372 0.173 2.939", "H -2.674 0.250 0.164", "H -1.938 0.594 -2.098", "H -2.039 2.443 -0.571", "H 0.010 -1.460 -1.758", "H 2.040 -1.527 -0.459", "H -2.933 -0.947 -3.441", "H -2.710 -2.199 -4.307", "H -0.355 -2.128 0.796", "H -1.825 -2.595 0.933", "H -0.887 -2.705 -1.055", "H -1.432 -2.197 -2.506"], "intermediate 1": ["Si 3.652 0.331 0.962", "O 2.078 0.505 0.599", "Si 0.715 0.048 -0.419", "Si 1.944 0.032 -2.431", "O -0.077 1.531 -0.078", "Si 0.642 2.958 0.374", "Si 0.324 -1.848 0.933", "O -1.189 0.519 -2.398", "O -0.858 -0.456 -1.369", "O -2.462 1.207 1.338", "O -3.618 -2.966 0.778", "O -3.109 -0.659 -0.303", "H 4.132 -1.053 0.703", "H 4.493 1.265 0.164", "H 3.862 0.635 2.402", "H 1.387 -0.841 -3.501", "H 3.339 -0.437 -2.173", "H 2.079 1.404 -3.002", "H -0.385 4.006 0.156", "H 1.021 2.964 1.806", "H 1.824 3.261 -0.466", "H -0.104 -1.394 2.288", "H -0.687 -2.835 0.461", "H 1.606 -2.586 1.111", "H -1.212 1.349 -1.881", "H -2.160 -0.665 -0.764", "H -1.599 1.348 0.883", "H -2.233 0.899 2.229", "H -2.825 -3.527 0.755", "H -4.293 -3.463 0.289", "H -2.991 0.033 0.438", "H -3.294 -1.566 0.115"], "saddle 2": ["Si -2.367 0.259 -3.137", "O -1.619 0.425 -1.689", "Si -0.441 -0.109 -0.630", "Si 1.760 0.571 -1.165", "O -0.728 1.218 0.497", "Si -1.635 2.578 0.217", "Si -0.127 -2.333 -1.730", "O -0.811 -1.312 0.540", "O -1.266 -0.878 2.019", "O 2.365 -0.470 3.017", "O 1.299 1.681 2.280", "O 1.379 -2.411 1.794", "H -1.441 0.611 -4.242", "H -3.530 1.178 -3.157", "H -2.837 -1.136 -3.325", "H 2.713 0.021 -0.159", "H 2.185 0.036 -2.489", "H 1.961 2.049 -1.198", "H -3.080 2.267 0.118", "H -1.416 3.467 1.386", "H -1.190 3.285 -1.007", "H 0.066 -2.091 -3.198", "H 1.117 -3.034 -1.284", "H -1.226 -3.340 -1.640", "H 0.597 -2.085 1.285", "H -1.230 0.093 1.892", "H 0.929 2.166 3.034", "H 2.190 -0.602 3.965", "H 0.540 1.526 1.663", "H 1.893 0.422 2.720", "H 1.950 -1.291 2.491", "H 1.999 -2.759 1.133"], "the products' complex": ["Si -0.934 2.722 -1.584", "O 0.111 1.991 -0.546", "Si 1.081 0.863 0.095", "Si 3.173 1.779 0.585", "O 0.338 0.286 1.439", "Si 0.633 -0.435 2.903", "Si 1.623 -0.812 -2.494", "O -0.639 -2.673 -0.349", "O 1.219 -0.404 -0.939", "O -2.404 -2.428 1.763", "O -2.606 0.219 0.949", "O -2.389 -0.901 -1.576", "H -2.165 3.091 -0.849", "H -0.288 3.938 -2.128", "H -1.267 1.794 -2.692", "H 3.021 2.927 1.516", "H 3.811 2.251 -0.671", "H 4.045 0.755 1.216", "H -0.574 -0.254 3.737", "H 1.804 0.218 3.536", "H 0.909 -1.875 2.702", "H 1.887 -2.267 -2.518", "H 0.498 -0.480 -3.398", "H 2.834 -0.061 -2.901", "H 0.081 -2.033 -0.223", "H -2.557 -1.464 1.608", "H -2.167 -2.507 2.699", "H -1.736 -1.573 -1.264", "H -1.687 0.455 1.164", "H -2.563 -0.069 0.005", "H -1.933 -0.407 -2.274", "H -1.159 -2.648 0.489"]}, "run_times": ["search by a learned potential (OrbMol-v2) plus a model of solvation (32 atoms): 804 s on 32 vCPUs (Intel Xeon).", "convergence of saddles, with the descents to their ends, by B3LYP-D4 in C-PCM water, in PySCF, 5 runs (32 atoms): 808 to 1,970 s each on 16 vCPUs (AMD EPYC, Intel Xeon).", "relaxation of the lowest candidates by B3LYP-D4 in C-PCM water, in PySCF, 3 runs (32 atoms): 547 to 682 s each on 16 vCPUs (AMD EPYC).", "vibrations by B3LYP-D4 in C-PCM water, in PySCF, 5 runs (32 atoms): 822 to 962 s each on 32 vCPUs (AMD EPYC).", "def2-TZVPD single points in PySCF, in four functionals in SMD water, and in ωB97M-V also in C-PCM and a vacuum, 7 runs (32 atoms): 729 to 1,138 s each on 8 vCPUs (AMD EPYC, Intel Xeon).", "search by a learned potential (OrbMol-v2) plus a model of solvation, 3 runs (13 to 20 atoms): 121 to 233 s each on 16 vCPUs (AMD EPYC, Intel Xeon).", "relaxation of the lowest candidates by B3LYP-D4 in C-PCM water, in PySCF, 2 runs (19 to 20 atoms): 238 to 324 s each on 8 vCPUs (AMD EPYC, Intel Xeon).", "vibrations by B3LYP-D4 in C-PCM water, in PySCF, 2 runs (19 to 20 atoms): 291 to 345 s each on 16 vCPUs (AMD EPYC).", "relaxation of the lowest candidates by B3LYP-D4 in C-PCM water, in PySCF, 3 runs (3 to 13 atoms): 17 to 130 s each on 4 vCPUs (AMD EPYC).", "vibrations by B3LYP-D4 in C-PCM water, in PySCF, 3 runs (3 to 13 atoms): 7 to 184 s each on 4 vCPUs (AMD EPYC, Intel Xeon).", "search by a learned potential (OrbMol-v2) plus a model of solvation, 2 runs (3 to 4 atoms): 10 to 60 s each on 4 vCPUs (AMD EPYC).", "def2-TZVPD single points in PySCF, in four functionals in SMD water, and in ωB97M-V also in C-PCM and a vacuum, 5 runs (3 to 20 atoms): 18 to 338 s each on 4 vCPUs (AMD EPYC, Intel Xeon)."]}